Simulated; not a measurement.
{"formula": "K3AsS4", "space_group": "Pnma", "property": "refractive index and optical absorption", "method": {"name": "r²SCAN+rVV10 by independent particles, moved to HSE06's gap, without excitons, local fields, phonons or spin–orbit coupling", "program": "dft", "known_error": "In our tests on 54 crystals with direct gaps over 1.2 eV, it missed the refractive index measured below the gap by 3% on average, while Abbe numbers were about a quarter too high, and absorption near the edge was often only half the measured."}, "notes": ["The onsets share the error of HSE06's gap. In our tests on 150 semiconductors to which it gave 1 to 4 eV, HSE06 missed the measured gap by 0.3 eV on average, and was up to about 1 eV too narrow in ionic ones.", "The remaining notes are on the crystal's structure and ground state.", "The gap in r²SCAN+rVV10 is typically 20 to 30% too narrow, by our tests."], "values": {"refractive_index_at_long_wavelengths": 1.98, "electronic_permittivity": 3.93, "refractive_index_at_589_nm": 2.06, "refractive_index_at_589_nm_by_polarisation": {"along a": 2.07, "along b": 2.08, "along c": 2.03}, "birefringence_at_long_wavelengths": 0.034, "birefringence_at_589_nm": 0.047, "abbe_number": 17, "onset_of_direct_absorption_at_1_per_μm_eV": 3.56, "onset_above_band_gap_eV": 0.25, "onset_of_direct_absorption_at_10_per_μm_eV": 3.74, "direct_absorption_at_589_nm_per_μm": 0, "efficiency_of_an_ideal_solar_cell_0.5_μm_thick_by_direct_absorption_percent": 1.0}, "structure": {"cell": {"a": 9.045, "b": 10.523, "c": 9.244}, "sites": [["K", "4c", 0.1406, 0.25, 0.0842], ["K", "8d", 0.0554, 0.5435, 0.299], ["As", "4c", 0.2198, 0.25, 0.5209], ["S", "4c", 0.0043, 0.25, 0.4142], ["S", "4c", 0.1896, 0.25, 0.7536], ["S", "8d", 0.161, 0.5793, 0.9617]], "relaxed_in": "r²SCAN+rVV10", "starting_structure": "a calculated one from the Materials Project"}, "ground_state": {"method": "r²SCAN+rVV10", "program": "dft", "energy_above_hull_meV_per_atom": 0, "magnetic_order": "none"}, "notes_on_the_results": {"notes": ["Every transition is moved up by 0.78 eV, which makes the least direct gap 3.31 eV, as in HSE06. That is also its band gap.", "The transition across r²SCAN+rVV10's least direct gap, at Γ, is forbidden or nearly so: its Kane energy 2|p|²/m is under 0.01 eV. The first transition at that point whose mean Kane energy is 1 eV or more lies 0.51 eV higher.", "Some polarisation reaches 1 per μm at 3.53 eV, and at 3.67 eV all of them do, a spread of 0.14 eV. By axis, it is first reached at 3.66 eV along a, 3.53 eV along b and 3.67 eV along c.", "Up to 10 eV, the mean ε₂, smoothed by 0.1 eV, has peaks of 2.6 at 4.1 eV, 7.2 at 7.5 eV and 5.6 at 9.4 eV.", "The remaining notes are on the crystal's structure and ground state.", "The crystal's relaxation began in space group Pna2_1 with 32 atoms in the primitive cell, and ended within 0.03 Å of the higher symmetry of space group Pnma.", "An estimate puts this formula's other structure higher. It rests on a stored DFT result in the DFT code's r²SCAN, shifted by a fit to the scale of the DFT code's r²SCAN+rVV10. Only the shift depends on a structure that a learned potential relaxed."]}, "run_times": {"this_property": ["HSE06 single point with band energies (32 atoms, 12 k-points, bands at 6 k-points): 32 s on 32 vCPUs (AMD EPYC).", "r²SCAN+rVV10 single point with independent-particle optics (32 atoms, 3×3×3 k-mesh, 288 bands, k·p interpolation between the k-points): 50 s on 16 vCPUs (AMD EPYC).", "r²SCAN+rVV10 single point with independent-particle optics (32 atoms, 3×3×3 k-mesh, 1 k-point for the optics, 67 empty bands): 33 s on 16 vCPUs (AMD EPYC).", "Together these used 39 vCPU-minutes."]}}